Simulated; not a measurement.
{"formula": "Sr2Mg2P3", "space_group": "C2/m", "property": "Seebeck coefficient against doping and temperature", "of": {"carriers": "holes"}, "method": {"name": "Boltzmann equation at a constant relaxation time, on HSE06's bands with spin–orbit coupling, as our own script fitted them to its levels and r²SCAN's", "program": "The DFT code and BoltzTraP2 26.3.1", "known_error": "In our tests on 16 doped crystals with gaps under 1 eV in r²SCAN, it missed 66 measured coefficients by 20 μV/K in the median, and nine in ten by under 70. Our checks add no k-points between the lines that a note describes, so a value can occasionally be off by several times what they show, above all where many bands cross near an edge, as in a supercell."}, "notes": ["Each mass is that of one parabolic band with as many holes and the same conductivity or Seebeck coefficient. Those are of the holes alone, and count the undoped crystal's own among them.", "While one sign of carrier conducts, the coefficient depends on how the relaxation time changes with energy, and not on its length. The second set of values has scattering in proportion to the density of states, which in doped crystals missed measurements by more, nearly always falling short, and sometimes had the wrong sign.", "The highest power factor is sought among the dopings of 10¹⁷ to 10²¹ per cm³ that give the coefficient the carriers' own sign, and leave the Fermi level within 0.5 eV of the gap.", "Doping only moves the Fermi level in the static crystal's bands, which is crude at 10²¹ per cm³. Phonon drag and polarons are left out, and whether the crystal can be so doped or so heated isn't calculated."], "caution": "Some of these results are doubtful; see the notes after them.", "values": {"net_doping_per_cm3": [1e+18, 1e+19, 1e+20, 1e+21], "seebeck_coefficient_microvolt_per_K": {"300 K": [502, 307, 132, 13], "600 K": [588, 390, 198, 28], "900 K": [597, 429, 233, 46]}, "seebeck_coefficient_with_scattering_by_density_of_states_microvolt_per_K": {"300 K": [447, 252, 88, 27], "600 K": [542, 346, 163, 40], "900 K": [567, 400, 210, 47]}, "seebeck_coefficient_by_axis_microvolt_per_K": {"best conducting": {"300 K": [505, 310, 137, 16], "600 K": [595, 397, 206, 32], "900 K": [610, 436, 240, 47]}, "second": {"300 K": [491, 296, 120, -35], "600 K": [561, 363, 167, -40], "900 K": [546, 390, 191, -13]}, "third": {"300 K": [493, 296, 105, null], "600 K": [550, 351, 152, null], "900 K": [495, 389, 193, null]}}, "conductivity_over_relaxation_time_1e18_per_ohm_m_s": {"300 K": [0.044, 0.44, 4.1, 24], "600 K": [0.038, 0.38, 3.6, 23], "900 K": [0.035, 0.33, 3.2, 22]}, "conductivity_over_relaxation_time_by_axis_1e18_per_ohm_m_s": {"best conducting": {"300 K": [0.1, 1.0, 9.6, 69], "600 K": [0.092, 0.92, 8.9, 66], "900 K": [0.087, 0.84, 8.2, 62]}, "second": {"300 K": [0.024, 0.23, 2.1, 4.0], "600 K": [0.018, 0.18, 1.6, 3.9], "900 K": [0.014, 0.13, 1.2, 3.8]}, "third": {"300 K": [0.0061, 0.061, 0.51, null], "600 K": [0.0044, 0.043, 0.37, null], "900 K": [0.0034, 0.032, 0.28, null]}}, "undoped_seebeck_coefficient_microvolt_per_K": {"600 K": -44, "900 K": -42}, "undoped_seebeck_coefficient_with_scattering_by_density_of_states_microvolt_per_K": {"600 K": -105, "900 K": -62}, "undoped_seebeck_coefficient_by_axis_microvolt_per_K": {"best conducting": {"600 K": 61, "900 K": 38}, "second": {"600 K": -411, "900 K": -314}, "third": {"600 K": null, "900 K": -224}}, "undoped_conductivity_over_relaxation_time_1e18_per_ohm_m_s": {"600 K": 0.00016, "900 K": 0.0092}, "undoped_conductivity_over_relaxation_time_by_axis_1e18_per_ohm_m_s": {"best conducting": {"600 K": 0.00034, "900 K": 0.021}, "second": {"600 K": 9.3e-05, "900 K": 0.0051}, "third": {"600 K": 3.1e-05, "900 K": 0.0016}}, "undoped_carriers_of_each_sign_per_cm3": {"600 K": 2000000000000000.0, "900 K": 1.3e+17}, "fermi_level_below_the_valence_band_top_eV": {"300 K": [-0.09, -0.02, 0.06, 0.3], "600 K": [-0.23, -0.11, 0.02, 0.31], "900 K": [-0.4, -0.22, -0.02, 0.3]}, "conductivity_mass_in_electron_masses": {"300 K": [0.64, 0.65, 0.69, 1.2], "600 K": [0.74, 0.74, 0.78, 1.2], "900 K": [0.84, 0.84, 0.88, 1.3]}, "seebeck_mass_in_electron_masses": {"300 K": [1.1, 1.1, 1.1, 0.42], "600 K": [1.0, 1.0, 1.0, 0.47], "900 K": [0.94, 0.94, 0.91, 0.52]}, "highest_power_factor_over_relaxation_time_1e10_W_per_m_K2_s": {"300 K": 7.2, "600 K": 15, "900 K": 19}, "doping_at_that_power_factor_per_cm3": {"300 K": 9e+19, "600 K": 1e+20, "900 K": 2e+20}, "seebeck_coefficient_at_that_power_factor_microvolt_per_K": {"300 K": 140, "600 K": 168, "900 K": 178}, "gap_of_these_bands_eV": 1.1}, "structure": {"cell": {"a": 16.12, "b": 4.31, "c": 12.034, "beta": 126.3}, "sites": [["Sr", "4i", 0.1151, 0, 0.4643], ["Sr", "4i", 0.2285, 0, 0.8295], ["Mg", "4i", 0.0883, 0, 0.1552], ["Mg", "4i", 0.4604, 0, 0.1834], ["P", "4i", 0.1152, 0, 0.9633], ["P", "4i", 0.3481, 0, 0.6992], ["P", "4i", 0.4326, 0, 0.3856]], "relaxed_in": "r²SCAN", "starting_structure": "a calculated one from the Alexandria database"}, "ground_state": {"method": "r²SCAN", "program": "dft", "energy_above_hull_meV_per_atom": 32, "magnetic_order": "none"}, "notes_on_the_results": {"notes": ["The bands are r²SCAN's, corrected by a fit to HSE06's own levels at 41 k-points. Near the edges the fit misses a point that is left out of it by about 2 meV, on average.", "The bands have a gap of 1.10 eV, against a gap of 0.75 eV in r²SCAN with spin–orbit coupling.", "Within 0.3 eV of their top, the valence bands have maxima at the zone-boundary point k = (1, 0, 0) (one valley). Here k is in the reciprocal axes of the conventional cell. Valleys with a barrier of under 15 meV between them count as one. Where two bands cross, the interpolation can make the crossing look like a valley.", "The sums count the calculated bands' states within 1.2 eV of the band edges, with BoltzTraP2's limit on the Fermi function's argument (fd._FD_XMAX) set to 60. For the second set, our script finds the mean squared velocity at each energy in bins of 0.005 meV, on up to eight randomly shifted k-meshes.", "BoltzTraP2 interpolated the bands from 507 k-points that symmetry leaves distinct, and misses further points near the edges by about 1 meV. The crystal's lattice planes lie up to 9.7 Å apart, so each k-point near a band edge was put on a line of 12 across the zone, at right angles to those planes. As a check, the sums were repeated with lines of half as many, and with a Fourier series that is smoother from one line to the next, each time with other random shifts. That changes the given tables of Seebeck coefficients and conductivities by 3% or less, with a coefficient's size taken as at least 86 μV/K and at most 500. Any that it changes by over 5%, or doesn't give, is null, as is an axis's coefficient wherever its conductivity is. So is any mass or power factor that rests on one, or itself changes by over 10%, or whose best doping isn't settled. The values along an axis are null wherever it conducts under 2% as well as the best, since the fit's errors of a few meV can exceed the bands' own dispersion along it.", "The undoped crystal's own electrons and holes change the coefficient by 10 μV/K or more up to 10¹⁸ per cm³ at 900 K, and the second set's often at heavier doping and lower temperature too. Those values hang on the gap, and on giving electrons and holes the same relaxation time.", "The undoped values hang on the gap, and the coefficient above all on the assumption that electrons and holes have the same relaxation time. At 600 K they hold only for a perfect crystal, since a real one's defects can outnumber so few carriers. At 300 K so few carriers cross the gap that they aren't given.", "The values without an axis are for grains of all orientations side by side. In so low a symmetry the axes are the conductivity's principal ones, which are found anew at each doping and temperature. It can conduct under 5% as well along the third as it does at best, so the coefficient there is of little use, and a few carriers of the other sign can set it.", "The remaining notes are on the crystal's structure and ground state.", "At its size, the gap in r²SCAN is typically 20 to 40% too narrow, by our tests, and can be under half the real one."]}, "run_times": {"this_property": ["r²SCAN+SOC single point with band energies, 5 runs (14 atoms, 81 k-points): from 22 s (bands at 36 k-points) to 68 s (bands at 95 k-points) on 16 vCPUs, summing to 3.2 min.", "Gaussian-process model of a hybrid's correction to the bands, 3 runs: 2 s each on 4 vCPUs (AMD EPYC), summing to 6 s.", "HSE06+SOC single point with band energies, 3 runs (14 atoms, 24 k-points, light settings): from 45 s (bands at 12 k-points) to 2.4 min (bands at 9 k-points) on 32 vCPUs, summing to 4.7 min.", "r²SCAN+SOC single point with band energies, 2 runs (14 atoms, 81 k-points): 2.9 min (bands at 131 k-points) and 3.7 min (bands at 130 k-points) on 16 vCPUs (Intel Xeon).", "BoltzTraP2, band interpolation and Boltzmann transport, 3 runs (14 atoms, 7 bands): from 10 s (405 irreducible k-points) to 11 s (507 irreducible k-points) on 4 vCPUs (AMD EPYC), summing to 31 s.", "BoltzTraP2, band interpolation and search for valleys (14 atoms, 7 bands, 252 irreducible k-points): 5 s on 4 vCPUs (AMD EPYC).", "Together these used 5.2 vCPU-hours."]}}